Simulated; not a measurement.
{"formula": "Sr8V6O19", "space_group": "C2", "property": "infrared spectrum", "method": {"name": "r²SCAN+U (U = 1 eV on V), from the harmonic vibrations at Γ and the Born charges, with those charges from Berry phases, and with the electronic permittivity in HSE06", "program": "dft", "known_error": "In our tests of r²SCAN on 200 measured infrared and Raman lines of 41 crystals, half of the frequencies were within 1.6% and nine in ten within 7%, soft ones worst, but no intensity was compared with a measurement; none of those tests was on a magnet."}, "notes": ["In our tests HSE06's electronic permittivity was 5% below the measured one in MnO, and 7 to 25% below PBEsol+U's in four oxides.", "By symmetry, the optical modes are 38A + 58B, seen in both Raman and infrared spectra.", "Only a few kinds of bond are examined in naming a mode's motion, so it may also stretch others.", "The magnetic order has less symmetry than the atoms, and the modes are averaged over its domains, so any splitting that it causes is left out.", "The lines are at their harmonic, transverse frequencies. Stability away from Γ wasn't calculated. Intensities are areas, averaged over directions and for a mole of the formula as it's written. A relative one has the largest as 100. Brackets give the direction of the field that is absorbed. Only the main shares of the kinetic energy are given.", "The remaining notes are on the crystal's structure and ground state.", "In our tests on oxides, the gap in r²SCAN with a U missed measured ones by 0.5 eV on average, and was about as often too wide as too narrow.", "r²SCAN+U can choose the wrong magnetic order, or give one to a crystal that really has none.", "With a U, an order of the d orbitals can distort a crystal far more than it really does."], "caution": "Some of these results are doubtful; see the notes after them.", "structure": {"cell": {"a": 5.508, "b": 27.865, "c": 5.508, "beta": 90.47}, "sites": [["Sr", "2a", 0, 0, 0], ["Sr", "2a", 0, 0.1324, 0], ["Sr", "2a", 0, 0.7281, 0], ["Sr", "2a", 0, 0.8626, 0], ["Sr", "2b", 0, 0.229, 0.5], ["Sr", "2b", 0, 0.3627, 0.5], ["Sr", "2b", 0, 0.4995, 0.5], ["Sr", "2b", 0, 0.6303, 0.5], ["V", "2a", 0, 0.2924, 0], ["V", "2a", 0, 0.4273, 0], ["V", "2a", 0, 0.57, 0], ["V", "2b", 0, 0.0729, 0.5], ["V", "2b", 0, 0.7849, 0.5], ["V", "2b", 0, 0.9385, 0.5], ["O", "2a", 0, 0.2222, 0], ["O", "2a", 0, 0.3623, 0], ["O", "2a", 0, 0.4928, 0], ["O", "2a", 0, 0.64, 0], ["O", "2b", 0, 0.1413, 0.5], ["O", "2b", 0, 0.7193, 0.5], ["O", "2b", 0, 0.9994, 0.5], ["O", "4c", 0.2314, 0.7977, 0.7304], ["O", "4c", 0.2394, 0.5674, 0.2387], ["O", "4c", 0.2404, 0.9246, 0.7403], ["O", "4c", 0.2405, 0.9245, 0.2597], ["O", "4c", 0.247, 0.7938, 0.2519], ["O", "4c", 0.2483, 0.0669, 0.2524]], "relaxed_in": "r²SCAN+U (U = 1 eV on V)", "starting_structure": "a calculated one from the Materials Project"}, "values": {"infrared_active_lines": 96, "strongest_line_cm-1": 378, "its_intensity_km_per_mol": 3329, "total_intensity_km_per_mol": 40514, "highest_polar_longitudinal_frequency_cm-1": 879, "lines": [{"frequency_cm-1": 71, "symmetry": "B (⊥ b)", "relative_intensity": 0, "raman_active": true, "kinetic_energy": "Sr 54%, O 29%, V 17%"}, {"frequency_cm-1": 75, "symmetry": "B (⊥ b)", "relative_intensity": 0, "raman_active": true, "kinetic_energy": "Sr 64%, V 21%, O 15%"}, {"frequency_cm-1": 79, "symmetry": "B (⊥ b)", "relative_intensity": 0, "raman_active": true, "kinetic_energy": "Sr 53%, O 34%"}, {"frequency_cm-1": 82, "symmetry": "B (⊥ b)", "relative_intensity": 0, "raman_active": true, "kinetic_energy": "Sr 50%, O 39%"}, {"frequency_cm-1": 89, "symmetry": "B (⊥ b)", "relative_intensity": 0, "raman_active": true, "kinetic_energy": "Sr 61%, O 29%"}, {"frequency_cm-1": 92, "symmetry": "B (⊥ b)", "relative_intensity": 0, "raman_active": true, "kinetic_energy": "Sr 60%, O 33%"}, {"frequency_cm-1": 104, "symmetry": "A (∥ b)", "relative_intensity": 0, "raman_active": true, "kinetic_energy": "Sr 96%"}, {"frequency_cm-1": 108, "symmetry": "B (⊥ b)", "relative_intensity": 2, "raman_active": true, "kinetic_energy": "Sr 84%"}, {"frequency_cm-1": 110, "symmetry": "B (⊥ b)", "relative_intensity": 2, "raman_active": true, "kinetic_energy": "Sr 95%"}, {"frequency_cm-1": 114, "symmetry": "B (⊥ b)", "relative_intensity": 0, "raman_active": true, "kinetic_energy": "Sr 83%"}, {"frequency_cm-1": 115, "symmetry": "B (⊥ b)", "relative_intensity": 0, "raman_active": true, "kinetic_energy": "Sr 73%, O 22%"}, {"frequency_cm-1": 117, "symmetry": "A (∥ b)", "relative_intensity": 0, "raman_active": true, "kinetic_energy": "O 95%"}, {"frequency_cm-1": 127, "symmetry": "A (∥ b)", "relative_intensity": 0, "raman_active": true, "kinetic_energy": "Sr 74%, O 25%"}, {"frequency_cm-1": 128, "symmetry": "B (⊥ b)", "relative_intensity": 0, "raman_active": true, "kinetic_energy": "Sr 79%, O 18%"}, {"frequency_cm-1": 128, "symmetry": "B (⊥ b)", "relative_intensity": 3, "raman_active": true, "kinetic_energy": "Sr 76%, O 20%"}, {"frequency_cm-1": 132, "symmetry": "B (⊥ b)", "relative_intensity": 0, "raman_active": true, "kinetic_energy": "Sr 69%, O 28%"}, {"frequency_cm-1": 133, "symmetry": "B (⊥ b)", "relative_intensity": 2, "raman_active": true, "kinetic_energy": "Sr 64%, O 32%"}, {"frequency_cm-1": 136, "symmetry": "A (∥ b)", "relative_intensity": 8, "raman_active": true, "kinetic_energy": "Sr 71%, O 17%"}, {"frequency_cm-1": 139, "symmetry": "A (∥ b)", "relative_intensity": 0, "raman_active": true, "kinetic_energy": "O 98%"}, {"frequency_cm-1": 145, "symmetry": "B (⊥ b)", "relative_intensity": 1, "raman_active": true, "kinetic_energy": "Sr 83%"}, {"frequency_cm-1": 147, "symmetry": "B (⊥ b)", "relative_intensity": 0, "raman_active": true, "kinetic_energy": "Sr 90%"}, {"frequency_cm-1": 148, "symmetry": "A (∥ b)", "relative_intensity": 0, "raman_active": true, "kinetic_energy": "Sr 82%"}, {"frequency_cm-1": 154, "symmetry": "B (⊥ b)", "relative_intensity": 2, "raman_active": true, "kinetic_energy": "Sr 45%, O 41%"}, {"frequency_cm-1": 154, "symmetry": "A (∥ b)", "relative_intensity": 0, "raman_active": true, "kinetic_energy": "Sr 84%"}, {"frequency_cm-1": 154, "symmetry": "A (∥ b)", "relative_intensity": 0, "raman_active": true, "kinetic_energy": "O 66%, Sr 33%"}, {"frequency_cm-1": 156, "symmetry": "B (⊥ b)", "relative_intensity": 2, "raman_active": true, "kinetic_energy": "O 55%, Sr 39%"}, {"frequency_cm-1": 159, "symmetry": "A (∥ b)", "relative_intensity": 0, "raman_active": true, "kinetic_energy": "Sr 95%"}, {"frequency_cm-1": 163, "symmetry": "B (⊥ b)", "relative_intensity": 44, "raman_active": true, "kinetic_energy": "O 42%, Sr 36%, V 22%"}, {"frequency_cm-1": 163, "symmetry": "B (⊥ b)", "relative_intensity": 45, "raman_active": true, "kinetic_energy": "O 41%, Sr 38%, V 21%"}, {"frequency_cm-1": 168, "symmetry": "B (⊥ b)", "relative_intensity": 0, "raman_active": true, "kinetic_energy": "Sr 38%, O 38%, V 24%"}, {"frequency_cm-1": 170, "symmetry": "A (∥ b)", "relative_intensity": 24, "raman_active": true, "kinetic_energy": "Sr 54%, O 25%, V 21%"}, {"frequency_cm-1": 172, "symmetry": "B (⊥ b)", "relative_intensity": 3, "raman_active": true, "kinetic_energy": "O 45%, Sr 32%, V 24%"}, {"frequency_cm-1": 176, "symmetry": "B (⊥ b)", "relative_intensity": 8, "raman_active": true, "kinetic_energy": "Sr 37%, O 34%, V 30%"}, {"frequency_cm-1": 180, "symmetry": "B (⊥ b)", "relative_intensity": 3, "raman_active": true, "kinetic_energy": "O 45%, V 32%, Sr 23%"}, {"frequency_cm-1": 196, "symmetry": "A (∥ b)", "relative_intensity": 4, "raman_active": true, "kinetic_energy": "Sr 85%"}, {"frequency_cm-1": 204, "symmetry": "A (∥ b)", "relative_intensity": 3, "raman_active": true, "kinetic_energy": "V 41%, O 32%, Sr 27%"}, {"frequency_cm-1": 209, "symmetry": "B (⊥ b)", "relative_intensity": 0, "raman_active": true, "kinetic_energy": "O 83%"}, {"frequency_cm-1": 216, "symmetry": "A (∥ b)", "relative_intensity": 2, "raman_active": true, "kinetic_energy": "O 86%"}, {"frequency_cm-1": 217, "symmetry": "B (⊥ b)", "relative_intensity": 7, "raman_active": true, "kinetic_energy": "O 71%, V 23%"}, {"frequency_cm-1": 225, "symmetry": "B (⊥ b)", "relative_intensity": 5, "raman_active": true, "kinetic_energy": "O 79%, V 15%"}, {"frequency_cm-1": 233, "symmetry": "B (⊥ b)", "relative_intensity": 0, "raman_active": true, "kinetic_energy": "O 84%"}, {"frequency_cm-1": 241, "symmetry": "A (∥ b)", "relative_intensity": 0, "raman_active": true, "kinetic_energy": "O 59%, V 32%"}, {"frequency_cm-1": 253, "symmetry": "B (⊥ b)", "relative_intensity": 11, "raman_active": true, "kinetic_energy": "O 82%, V 17%"}, {"frequency_cm-1": 254, "symmetry": "A (∥ b)", "relative_intensity": 2, "raman_active": true, "kinetic_energy": "O 66%, V 22%"}, {"frequency_cm-1": 255, "symmetry": "B (⊥ b)", "relative_intensity": 61, "raman_active": true, "kinetic_energy": "O 70%, V 27%"}, {"frequency_cm-1": 257, "symmetry": "A (∥ b)", "relative_intensity": 12, "raman_active": true, "kinetic_energy": "V 82%"}, {"frequency_cm-1": 260, "symmetry": "B (⊥ b)", "relative_intensity": 25, "raman_active": true, "kinetic_energy": "O 79%, V 20%"}, {"frequency_cm-1": 266, "symmetry": "B (⊥ b)", "relative_intensity": 28, "raman_active": true, "kinetic_energy": "O 78%, V 20%"}, {"frequency_cm-1": 268, "symmetry": "B (⊥ b)", "relative_intensity": 12, "raman_active": true, "kinetic_energy": "O 70%, V 27%"}, {"frequency_cm-1": 272, "symmetry": "B (⊥ b)", "relative_intensity": 4, "raman_active": true, "kinetic_energy": "O 65%, V 34%"}, {"frequency_cm-1": 287, "symmetry": "A (∥ b)", "relative_intensity": 0, "raman_active": true, "kinetic_energy": "V 69%, O 28%"}, {"frequency_cm-1": 299, "symmetry": "B (⊥ b)", "relative_intensity": 0, "raman_active": true, "kinetic_energy": "O 80%, V 20%"}, {"frequency_cm-1": 300, "symmetry": "B (⊥ b)", "relative_intensity": 16, "raman_active": true, "kinetic_energy": "O 86%"}, {"frequency_cm-1": 308, "symmetry": "A (∥ b)", "relative_intensity": 0, "raman_active": true, "kinetic_energy": "O 90%"}, {"frequency_cm-1": 313, "symmetry": "B (⊥ b)", "relative_intensity": 43, "raman_active": true, "kinetic_energy": "O 74%, V 26%"}, {"frequency_cm-1": 328, "symmetry": "B (⊥ b)", "relative_intensity": 55, "raman_active": true, "kinetic_energy": "O 61%, V 37%"}, {"frequency_cm-1": 329, "symmetry": "B (⊥ b)", "relative_intensity": 29, "raman_active": true, "kinetic_energy": "O 71%, V 28%"}, {"frequency_cm-1": 344, "symmetry": "B (⊥ b)", "relative_intensity": 17, "raman_active": true, "kinetic_energy": "O 75%, V 25%"}, {"frequency_cm-1": 345, "symmetry": "A (∥ b)", "relative_intensity": 0, "raman_active": true, "kinetic_energy": "V 69%, O 31%"}, {"frequency_cm-1": 348, "symmetry": "B (⊥ b)", "relative_intensity": 45, "raman_active": true, "kinetic_energy": "O 65%, V 35%"}, {"frequency_cm-1": 351, "symmetry": "B (⊥ b)", "relative_intensity": 12, "raman_active": true, "kinetic_energy": "O 63%, V 37%"}, {"frequency_cm-1": 362, "symmetry": "B (⊥ b)", "relative_intensity": 38, "raman_active": true, "kinetic_energy": "O 86%"}, {"frequency_cm-1": 369, "symmetry": "B (⊥ b)", "relative_intensity": 0, "raman_active": true, "kinetic_energy": "O 86%"}, {"frequency_cm-1": 378, "symmetry": "A (∥ b)", "relative_intensity": 100, "raman_active": true, "kinetic_energy": "O 58%, V 42%"}, {"frequency_cm-1": 385, "symmetry": "B (⊥ b)", "relative_intensity": 1, "raman_active": true, "kinetic_energy": "O 52%, V 45%"}, {"frequency_cm-1": 393, "symmetry": "B (⊥ b)", "relative_intensity": 0, "raman_active": true, "kinetic_energy": "O 54%, V 43%"}, {"frequency_cm-1": 396, "symmetry": "B (⊥ b)", "relative_intensity": 2, "raman_active": true, "kinetic_energy": "O 63%, V 35%"}, {"frequency_cm-1": 398, "symmetry": "B (⊥ b)", "relative_intensity": 6, "raman_active": true, "kinetic_energy": "O 75%, V 23%"}, {"frequency_cm-1": 404, "symmetry": "B (⊥ b)", "relative_intensity": 6, "raman_active": true, "kinetic_energy": "V 56%, O 40%"}, {"frequency_cm-1": 414, "symmetry": "B (⊥ b)", "relative_intensity": 17, "raman_active": true, "kinetic_energy": "V 53%, O 44%"}, {"frequency_cm-1": 424, "symmetry": "A (∥ b)", "relative_intensity": 23, "raman_active": true, "kinetic_energy": "O 84%"}, {"frequency_cm-1": 427, "symmetry": "B (⊥ b)", "relative_intensity": 0, "raman_active": true, "kinetic_energy": "O 53%, V 44%"}, {"frequency_cm-1": 428, "symmetry": "B (⊥ b)", "relative_intensity": 3, "raman_active": true, "kinetic_energy": "V 51%, O 46%"}, {"frequency_cm-1": 443, "symmetry": "A (∥ b)", "relative_intensity": 0, "raman_active": true, "kinetic_energy": "O 100%"}, {"frequency_cm-1": 459, "symmetry": "A (∥ b)", "relative_intensity": 3, "raman_active": true, "kinetic_energy": "O 79%, V 21%"}, {"frequency_cm-1": 465, "symmetry": "A (∥ b)", "relative_intensity": 0, "raman_active": true, "kinetic_energy": "O 97%"}, {"frequency_cm-1": 473, "symmetry": "A (∥ b)", "relative_intensity": 0, "raman_active": true, "kinetic_energy": "O 98%"}, {"frequency_cm-1": 497, "symmetry": "A (∥ b)", "relative_intensity": 51, "raman_active": true, "kinetic_energy": "O 94%", "motion": "stretches V–O"}, {"frequency_cm-1": 510, "symmetry": "A (∥ b)", "relative_intensity": 21, "raman_active": true, "kinetic_energy": "O 88%", "motion": "stretches V–O"}, {"frequency_cm-1": 531, "symmetry": "B (⊥ b)", "relative_intensity": 22, "raman_active": true, "kinetic_energy": "O 97%", "motion": "stretches V–O"}, {"frequency_cm-1": 543, "symmetry": "B (⊥ b)", "relative_intensity": 15, "raman_active": true, "kinetic_energy": "O 95%", "motion": "stretches V–O"}, {"frequency_cm-1": 558, "symmetry": "B (⊥ b)", "relative_intensity": 78, "raman_active": true, "kinetic_energy": "O 86%", "motion": "stretches V–O"}, {"frequency_cm-1": 564, "symmetry": "A (∥ b)", "relative_intensity": 19, "raman_active": true, "kinetic_energy": "O 94%", "motion": "stretches V–O"}, {"frequency_cm-1": 567, "symmetry": "A (∥ b)", "relative_intensity": 11, "raman_active": true, "kinetic_energy": "O 95%", "motion": "stretches V–O"}, {"frequency_cm-1": 569, "symmetry": "B (⊥ b)", "relative_intensity": 51, "raman_active": true, "kinetic_energy": "O 88%", "motion": "stretches V–O"}, {"frequency_cm-1": 578, "symmetry": "A (∥ b)", "relative_intensity": 0, "raman_active": true, "kinetic_energy": "O 98%", "motion": "stretches V–O"}, {"frequency_cm-1": 578, "symmetry": "B (⊥ b)", "relative_intensity": 45, "raman_active": true, "kinetic_energy": "O 84%, V 16%", "motion": "stretches V–O"}, {"frequency_cm-1": 592, "symmetry": "A (∥ b)", "relative_intensity": 37, "raman_active": true, "kinetic_energy": "O 91%", "motion": "stretches V–O"}, {"frequency_cm-1": 613, "symmetry": "A (∥ b)", "relative_intensity": 5, "raman_active": true, "kinetic_energy": "O 90%", "motion": "stretches V–O"}, {"frequency_cm-1": 621, "symmetry": "B (⊥ b)", "relative_intensity": 81, "raman_active": true, "kinetic_energy": "O 79%, V 21%", "motion": "stretches V–O"}, {"frequency_cm-1": 660, "symmetry": "A (∥ b)", "relative_intensity": 0, "raman_active": true, "kinetic_energy": "O 91%", "motion": "stretches V–O"}, {"frequency_cm-1": 676, "symmetry": "A (∥ b)", "relative_intensity": 4, "raman_active": true, "kinetic_energy": "O 90%", "motion": "stretches V–O"}, {"frequency_cm-1": 703, "symmetry": "A (∥ b)", "relative_intensity": 14, "raman_active": true, "kinetic_energy": "O 85%, V 15%", "motion": "stretches V–O"}, {"frequency_cm-1": 726, "symmetry": "A (∥ b)", "relative_intensity": 0, "raman_active": true, "kinetic_energy": "O 95%", "motion": "stretches V–O"}, {"frequency_cm-1": 765, "symmetry": "A (∥ b)", "relative_intensity": 4, "raman_active": true, "kinetic_energy": "O 96%", "motion": "stretches V–O"}, {"frequency_cm-1": 875, "symmetry": "A (∥ b)", "relative_intensity": 4, "raman_active": true, "kinetic_energy": "O 81%, V 19%", "motion": "stretches V–O"}]}, "ground_state": {"method": "r²SCAN+U", "program": "dft", "energy_above_hull_meV_per_atom": 6, "magnetic_order": "ferrimagnetic"}, "notes_on_the_results": {"notes": ["The second strongest line, at 621 cm⁻¹, is 81% as strong as the strongest, so a small error could make them change places.", "The Born charges, as means over directions and each element's atoms, are 2.55 for Sr, 4.71 for V and −2.56 for O. A line's dipole needn't follow from the mean Born charges, since their principal values run from 2.08 to 3.58 for Sr, from 0.62 to 8.94 for V and from −5.25 to −1.01 for O.", "The remaining notes are on the crystal's structure and ground state.", "The crystal's relaxation began in space group Amm2 with 33 atoms in the primitive cell, and didn't keep that symmetry."]}, "run_times": {"this_property": ["r²SCAN+U finite-difference Γ-point phonons with their ground state (33 atoms, 112 k-points, spin-polarised): 7.6 min on one H100 GPU.", "r²SCAN+U single point with Berry-phase polarisation, 199 runs (33 atoms, 147 k-points, spin-polarised): 2.5 to 7.9 min each on 16 vCPUs (Intel Xeon), summing to 13 h.", "HSE06 single point (33 atoms, 24 k-points, spin-polarised): 86 min on 16 vCPUs (Intel Xeon).", "HSE06 DFPT permittivity and Born charges with their ground state (33 atoms, 24 k-points, further k-points of its own for the field's response, spin-polarised): 50 min on 32 vCPUs (Intel Xeon).", "Together these used 265 vCPU-hours and 7.6 min of an H100."]}}